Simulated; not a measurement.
{"formula": "La2RuIr3Ge4", "space_group": "P-4m2", "property": "Mössbauer parameters", "of": {"nucleus": "193Ir"}, "method": {"name": "r²SCAN", "program": "dft", "known_error": "These runs use's own PAW data, which differ from the ground state's."}, "notes": ["Spin–orbit coupling is left out, which can move the gradients at and beside Ir. In our tests it moved some heavy elements' by next to nothing, and Bi's in Bi₂Se₃ by over half."], "values": {"sites": {"Ir1": {"isomer_shift_mm_per_s": -0.23, "quadrupole_splitting_mm_per_s": 3.34, "Vzz_1e21_V_per_m2": 21.7, "asymmetry": 0, "Vzz_axis": "along c"}, "Ir2": {"isomer_shift_mm_per_s": 0.7, "quadrupole_splitting_mm_per_s": -1.14, "Vzz_1e21_V_per_m2": -7.34, "asymmetry": 0.15, "Vzz_axis": "along c (towards a neighbouring Ge)"}}, "mean_isomer_shift_mm_per_s": 0.39}, "structure": {"cell": {"a": 4.336, "c": 9.945}, "sites": [["La", "2g", 0, 0.5, 0.2511], ["Ru", "1a", 0, 0, 0], ["Ir", "1b", 0.5, 0.5, 0], ["Ir", "2g", 0, 0.5, 0.6257], ["Ge", "1c", 0.5, 0.5, 0.5], ["Ge", "1d", 0, 0, 0.5], ["Ge", "2g", 0, 0.5, 0.8761]], "relaxed_in": "r²SCAN", "starting_structure": "a calculated one from the Alexandria database"}, "ground_state": {"method": "r²SCAN", "program": "dft", "energy_above_hull_meV_per_atom": 14, "magnetic_order": "none"}, "notes_on_the_results": {"notes": ["The parameters are for atoms at rest. Velocities are for the γ ray of 73 keV. The splitting has the sign of eQVzz, for the ground level's tabulated quadrupole moment Q of +751 mb (Stone, IAEA, INDC(NDS)-0833, 2021). A site's number counts its element's sites in the structure's order.", "By Löwdin's projections in the DFT code, Ir1's d orbitals hold 8.09 electrons, and dxy + dx²−y² − (dxz + dyz)/2 − dz² is −0.21, with z along the axis of Vzz; Ir2's d orbitals hold 8.11 electrons, and dxy + dx²−y² − (dxz + dyz)/2 − dz² is −0.06, with z along the axis of Vzz. These counts move charge from anions to cations, so they compare only between sites with like neighbours, and to about 0.03 electron. A positive imbalance makes Vzz more positive, but uneven p orbitals, which aren't counted, often outweigh it.", "The isomer shift is against Ir metal, from the density at the nucleus by a straight line that is fitted to the measured shifts of 7 sites. So few sites make the known error itself unsure, and five of them are complex ions, which we calculated in salts of our own choice."]}, "run_times": {"this_property": ["r²SCAN single point with electric field gradients (10 atoms, 2,250 k-points): 3.7 min on 4 vCPUs (Intel Xeon).", "r²SCAN single point with electric field gradients on a coarser k-mesh as a check (10 atoms, 968 k-points): 77 s on 4 vCPUs (Intel Xeon).", "r²SCAN single point (10 atoms, 486 k-points): 54 s on 4 vCPUs (AMD EPYC).", "Together these used 23 vCPU-minutes."]}}